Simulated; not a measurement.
{"formula": "CsAgO", "space_group": "I4/mmm", "property": "surface energy and band edges", "of": {"face": "(0 0 1)", "termination": "CsAgO, with CsAgO at 3.07 Å beneath it as cut"}, "method": {"name": "r²SCAN+rVV10 on a slab, with HSE06 for the band edges that are marked so", "program": "dft", "known_error": "In our tests on ten faces, ionisation energies were on average 0.4 eV off in HSE06 and 0.8 in r²SCAN, and up to 1.1 and 1.7 too low (MgO), and seven faces' affinities 0.3 and 0.4 eV off on average, and up to 0.9 and 1.2; the surface energy is untested."}, "notes": ["The band edges are the crystal's own, and leave out the face's states in the gap.", "The cut breaks 7.8 Cs–O (3.07 Å) bonds per nm², for the two new faces together.", "The slab is bare and stoichiometric. A learned potential (PET-OMat) chose its cut and starting positions, from which r²SCAN+rVV10 relaxed it, with its middle held. A reconstruction may have been missed.", "The remaining notes are on the crystal's structure and ground state.", "A measured crystal that otherwise matches it is reported with a distortion to a lower symmetry, which the calculated one lacks.", "r²SCAN+rVV10 puts Cu's and Ag's filled d levels too high, so such a compound's gap is typically 0.8 to 1.5 eV too narrow, and can close."], "caution": "The crystal's structure or ground state is in some doubt; see the notes after the results.", "values": {"surface_energy_J_per_m2": 0.32, "ionisation_energy_eV": 3.79, "electron_affinity_eV": 2.0, "ionisation_energy_hse06_eV": 4.45, "electron_affinity_hse06_eV": 1.7, "gap_at_face_eV": 1.57, "filled_surface_states_above_valence_top_eV": 0.22, "tensile_surface_stress_averaged_over_directions_N_per_m": 0.3, "outer_atoms_move_out_from_slab_middle_A": {"Cs": 0.01, "Ag": -0.07, "O": -0.1}}, "structure": {"cell": {"a": 10.131, "c": 6.129}, "sites": [["Cs", "8i", 0.3036, 0, 0], ["Ag", "8h", 0.3572, 0.3572, 0], ["O", "8j", 0.2144, 0.5, 0]], "relaxed_in": "r²SCAN+rVV10", "starting_structure": "a measured one from the Crystallography Open Database", "slab": {"atoms": 72, "thickness_A": 18.4, "surface_cell": {"a": 10.13, "b": 10.13, "gamma": 90.0}}}, "ground_state": {"method": "r²SCAN+rVV10", "program": "dft", "energy_above_hull_meV_per_atom": 0, "magnetic_order": "none"}, "notes_on_the_results": {"notes": ["The remaining notes are on the crystal's structure and ground state.", "The crystal's relaxation began in space group I4/m with 12 atoms in the primitive cell, and ended within 0.03 Å of the higher symmetry of space group I4/mmm.", "Learned potentials relaxed some other structures of this formula and put them higher, and DFT didn't calculate them, so one may still be lower."]}, "run_times": {"this_property": ["The learned potential PET-OMat, first guess at the structure, which DFT may not use (12 atoms): 10 s on 4 vCPUs (AMD EPYC).", "The learned potential PET-OMat, screening and relaxations of candidate slabs, 3 runs (at most 128 atoms): from 40 s (1 face) to 8.7 min (13 faces) on 16 vCPUs, summing to 10 min.", "r²SCAN+rVV10 relaxation in a fixed cell, 6 runs (cell with vacuum): from 11 s (36 atoms, 9 k-points, 2 steps) to 32 s (36 atoms, 9 k-points, 5 steps) on 16 vCPUs (AMD EPYC), summing to 1.9 min.", "r²SCAN+rVV10 single point, 6 runs: from 7 s (12 atoms, 4×4×4 k-mesh) to 32 s (24 atoms, 16 k-points, cell with vacuum) on 4 vCPUs (AMD EPYC), summing to 93 s.", "r²SCAN+rVV10 single point, 6 runs (cell with vacuum): from 15 s (36 atoms, 16 k-points) to 77 s (72 atoms, 4 k-points) on 16 vCPUs, summing to 2.6 min.", "r²SCAN+rVV10 single point with band energies, 3 runs (cell with vacuum): from 23 s (36 atoms, 16 k-points, bands at 13 k-points) to 49 s (72 atoms, 4 k-points, bands at 8 k-points) on 16 vCPUs (AMD EPYC), summing to 97 s.", "r²SCAN+rVV10 single point with band energies, 2 runs (12 atoms, bands at 1 k-point): 8 s (24 k-points) and 10 s (45 k-points) on 4 vCPUs (AMD EPYC).", "HSE06 single point, 4 runs: from 18 s (24 atoms, 4 k-points, cell with vacuum) to 92 s (48 atoms, 4 k-points, cell with vacuum) on 16 vCPUs, summing to 3.1 min.", "Together these used 5.3 vCPU-hours.", "These runs were for 3 cuts of its faces together."]}}